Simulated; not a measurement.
{"step": "CH3C(C)CC(CH)CH3* → CH3C(C)CH* + CH3CC*", "face": "Ru(10-11)", "about": "Part of a network of reactions for the thermal atomic layer deposition of Ru on itself. The slab was cut from the crystal at rev-vdW-DF2's lattice (a = 2.711, c = 4.276 Å), and is 6.5 Å thick, with its lowest 50% of atoms held. In rev-vdW-DF2 its surface energy is 10% above that of the lowest face that was tried, (0001). In rev-vdW-DF2's tests of this slab with Cl, CO and an adatom, a finer k-mesh than the energies' moved an energy of adsorption by up to 0.02 eV (1.0%), a wider cell (where the site was the same) by 0.008 eV (0.4%), and more held layers by 0.09 eV (4.8%), where the percentages are of those energies' mean size.", "method": "Plane-wave PAW DFT in our DFT code. rev-vdW-DF2 made the structures and vibrations, from starts that learned potentials proposed, and r²SCAN+rVV10, optB88-vdW and RPBE are single points on those structures. optB88-vdW is close kin to rev-vdW-DF2, so their agreement shows little, and RPBE has no dispersion, so it binds large fragments too weakly. A star marks what is adsorbed. Each fragment is alone in its cell on a clean face, where a film that grows is crowded and rough. Energies are electronic, with no zero-point energy unless they say so. The slab is Ru56, with its lowest 28 atoms held, in a cell of 0.93 nm² by 25 Å, with a dipole correction. Its k-mesh is 2×2 shifted for structures and 3×3 for energies, which are extrapolated from a Gaussian smearing of 0.2 eV. Each energy had a search for lower electronic states. rev-vdW-DF2's also tested for a magnet, and the other methods have spin only where it found one. Wavenumbers are with the slab held still, so by the reduced mass the stretch of a bond to one of its atoms is too low, by up to about half where that atom is much the lighter. Reactants and products are each at their lowest found, and apart, from runs that aren't among those timed here. Atoms count as bonded within 1.22 times the sum of their covalent radii plus 0.1 Å, and hollows of different stacking aren't told apart.", "search": "The learned potential PET-MAD began 18 scans and 40 guesses with the bonds half made, and refined the lowest, which it also tried at 24 other places. Another learned potential climbed from 32 copies of the lowest tops. DFT tried 3 of the lowest paths, and a lower one may exist. Moves between sites and conformers are taken to be faster than the step. One calculator jumped between all these structures, which is the likely cause of any warning on its trajectory's energy.", "known_errors": ["Against 15 barriers of small molecules on Ru, Rh, Ir and NiAl, derived from measurements (three are those of functionals that match molecular beams, one of them RPBE), the mean absolute error was 0.41 eV (46% of the mean size) in rev-vdW-DF2, 0.50 (55%) in r²SCAN+rVV10, 0.35 (39%) in optB88-vdW and 0.16 (18%) in RPBE. On average rev-vdW-DF2 put the 7 from the gas 0.56 eV (77%) too low, the 5 splittings on the surface 0.29 eV (31%) too low and the 3 recombinations 0.28 eV (22%) too high. In rev-vdW-DF2, 29 differences between them of over 0.2 eV (0.87 on average) were 58% off, and 86% had the right sign. So rev-vdW-DF2 missed our pass mark (0.2 eV and 25%, with differences under 50% off and 85% right in sign). RPBE met it. Trends between faces are barely tested. No measured case had a halogen, a precursor or a large ligand, or was on Mo or a silicide.", "A random 162 steps were searched again on PET-MAD alone, about three times as hard and from another seed. In rev-vdW-DF2 its top was over 0.1 eV lower (about 14% of a typical barrier) in 24, and that much higher in 11. Only 10 of the lower ones were converged saddles that lead to the products, and those were at most 0.5 eV lower.", "As a test of the program alone, VASP made r²SCAN+rVV10 single points on the same structures for 1099 steps of smaller fragments without spin. Its barriers differed from our DFT code's by a mean 0.004 eV (0.6% of their mean size), and by at most 0.03."], "outcome": "The top is a saddle that was converged on DFT's forces, with a negative curvature along its mode. DFT relaxations from its two sides gave the structures before and after it. Those could stop at 0.05 eV/Å, so either may be a shelf and no true minimum.", "top_above_the_reactants_eV": {"rev-vdW-DF2": 0.79, "r²SCAN+rVV10": 0.81, "optB88-vdW": 0.89, "RPBE": 0.91, "range": "0.12 eV, 14% of their mean size (0.10 eV without RPBE)"}, "reaction_energy_eV": {"rev-vdW-DF2": -0.5, "r²SCAN+rVV10": -0.58, "optB88-vdW": -0.41, "RPBE": -0.58, "range": "0.17 eV, 33% of their mean size (0.17 eV without RPBE)", "signs": "agree"}, "rates": {"about": "By transition-state theory, at kT/h over the highest in free energy of the top and the two sides, with no tunnelling, diffusion or count of equivalent paths. Where two fragments meet, a constant is per site, and is to be multiplied by both coverages. The adsorbate's atoms vibrate harmonically on a rigid slab, with imaginary modes and those under 50 cm⁻¹ raised to that, which understates the entropy of what is loosely bound.", "°C": [200, 300, 400], "forward": {"rev-vdW-DF2_zero_point_change_to_the_top_eV": -0.1, "rev-vdW-DF2_prefactor_over_the_top_at_300_°C_per_s": "1.1e+13", "log10_rate_constant_per_s": {"rev-vdW-DF2": [5.6, 7.0, 7.9], "r²SCAN+rVV10": [5.4, 6.8, 7.8], "optB88-vdW": [4.6, 6.2, 7.2], "RPBE": [4.3, 5.9, 7.0], "range": [1.3, 1.1, 0.9], "range_without_RPBE": [1.0, 0.8, 0.7]}}, "backward": {"rev-vdW-DF2_zero_point_change_to_the_top_eV": -0.01, "rev-vdW-DF2_prefactor_over_the_top_at_300_°C_per_s": "1.1e+12", "log10_rate_constant_per_s": {"rev-vdW-DF2": [-1.7, 0.7, 2.4], "r²SCAN+rVV10": [-2.7, -0.1, 1.7], "optB88-vdW": [-1.7, 0.7, 2.4], "RPBE": [-3.8, -1.0, 0.9], "range": [2.1, 1.7, 1.5], "range_without_RPBE": [1.0, 0.8, 0.7]}}}, "in_rev-vdW-DF2": {"apart": {"CH3C(C)CC(CH)CH3*": "C to 4 Ru; C to 1 Ru (×2); C to 2 Ru (×2)", "CH3C(C)CH*": "C to 4 Ru; C to 2 Ru; C to 3 Ru", "CH3CC*": "C to 4 Ru; C to 2 Ru"}, "along_the_path": {"before": {"eV_against_the_top_on_the_structures_mesh": -0.53, "parting_C2–C7_Å": 1.44, "bonded": "C to 4 Ru; C to 1 Ru (×2); C to 2 Ru (×2)"}, "top": {"eV_against_the_top_on_the_structures_mesh": 0.0, "parting_C2–C7_Å": 1.92, "bonded": "C to 4 Ru (×2); C to 2 Ru (×2); C to 1 Ru"}, "after": {"eV_against_the_top_on_the_structures_mesh": -0.85, "parting_C2–C7_Å": 3.08, "bonded": "C to 4 Ru (×2); C to 2 Ru (×2); C to 1 Ru"}}, "at_the_top": {"bonds_to_the_slab_Å": {"C1–Ru(s)": [2.03, 2.11, 2.17, 2.24], "C2–Ru(s)": [2.15, 2.31], "C7–Ru(s)": [2.12, 2.15, 2.18, 2.36], "C8–Ru(s)": [2.2], "C9–Ru(s)": [2.06, 2.19]}, "own_bonds_Å": {"C1–C2": 1.38, "C2–C3": 1.49, "C2–C7": 1.92, "C7–C8": 1.46, "C8–C9": 1.45, "C8–C11": 1.51}, "bader_charge_e": -1.34, "bader_charges_e": {"C1": -0.51, "C2": -0.18, "C3": 0.06, "C7": -0.48, "C8": -0.05, "C9": -0.36, "C11": 0.02}, "work_function_eV": {"clean": 5.2, "with_it": 4.23}, "d_band_centre_of_the_bonded_atoms_when_clean_eV": -1.38, "largest_move_of_a_slab_atom_Å": 0.2, "wavenumbers_cm-1": "307i 91 126 138 154 164 217 253 278 294 330 354 381 403 487 531 552 592 729 849 912 957 982 1002 1016 1041 1206 1260 1340 1349 1400 1412 1417 1420 1434 2829 2916 2940 2976 3003 3005 3026", "structure_Å": "C1 0.00 0.00 0.86; C2 0.36 -1.05 1.67; C3 0.66 -1.10 3.14; H4 0.97 -0.10 3.46; H5 -0.24 -1.39 3.71; H6 1.46 -1.82 3.36; C7 0.23 -2.84 1.00; C8 1.00 -3.75 1.85; C9 2.41 -3.85 1.55; H10 2.95 -4.56 2.21; C11 0.36 -4.58 2.94; H12 -0.73 -4.65 2.80; H13 0.55 -4.11 3.92; H14 0.78 -5.60 2.96; Ru(s) 1.31 1.22 -0.25; Ru(s) 1.30 -1.48 -0.21; Ru(s) -1.31 -1.58 0.18; Ru(s) -1.38 1.25 0.04; Ru(s) 1.28 -4.28 -0.27; Ru(s) -1.38 -4.25 0.01; Ru(s) 3.52 -2.88 0.11"}}, "run_times": ["a search for a fragment's poses with the learned potential PET-MAD (70 atoms): 523 s on 16 vCPUs (Intel Xeon).", "a search for a step's saddles with the learned potential PET-MAD (70 atoms): 901 s on 16 vCPUs (AMD EPYC).", "rev-vdW-DF2 search for a saddle and its ends in our DFT code, with the learned potential PET-MAD choosing the steps (70 atoms): 1,374 s on 16 vCPUs (Intel Xeon).", "rev-vdW-DF2 relaxation of a slab in our DFT code (56 atoms): 27 s on 16 vCPUs (AMD EPYC).", "rev-vdW-DF2 single point on a slab in our DFT code, with a search for lower electronic states, 3 runs (56 to 70 atoms): 19 to 386 s each on 16 vCPUs (AMD EPYC).", "r²SCAN+rVV10 single point on a slab in our DFT code, with a search for lower electronic states, 2 runs (56 to 70 atoms): 107 to 532 s each on 16 vCPUs (AMD EPYC, Intel Xeon).", "optB88-vdW single point on a slab in our DFT code, with a search for lower electronic states, 2 runs (56 to 70 atoms): 68 to 249 s each on 16 vCPUs (Intel Xeon).", "RPBE single point on a slab in our DFT code, with a search for lower electronic states, 2 runs (56 to 70 atoms): 29 to 137 s each on 16 vCPUs (AMD EPYC, Intel Xeon).", "searches for saddles and their ends with a learned potential, and not DFT (70 atoms): 20 s on one shared H100.", "rev-vdW-DF2 force constants of an adsorbate by finite differences in our DFT code, 3 runs (70 atoms): 351 to 971 s each on 16 vCPUs (AMD EPYC, Intel Xeon)."]}